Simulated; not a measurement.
{"formula": "Cs2ReI2Cl4", "space_group": "I4/mmm", "property": "band gap", "method": {"name": "HSE06, without phonons or spin–orbit coupling", "program": "dft", "known_error": "In our one test on a magnet of a 4d or 5d metal HSE06's gap was about 2 eV wider than the measured one, and in 44 magnetic insulators of 3d metals it missed by 0.7 eV on average."}, "notes": ["Whether the gap is direct is judged in the zone of the magnetic cell, which is twice as large as the crystal's primitive cell and folds its bands.", "Excitations within a partly filled d shell can absorb light far below this gap.", "Spin–orbit coupling, which is left out, may change this gap.", "The remaining notes are on the crystal's structure and ground state.", "The magnetic orders were compared without spin–orbit coupling, which is strong on Re, and can change which is lowest.", "r²SCAN+rVV10 can choose the wrong magnetic order, or give one to a crystal that really has none."], "values": {"band_gap_eV": 2.81, "gap_type": "indirect", "least_direct_gap_eV": 2.9, "band_gap_with_spin_orbit_eV": null}, "structure": {"cell": {"a": 7.815, "c": 9.826}, "sites": [["Cs", "4d", 0, 0.5, 0.25], ["Re", "2a", 0, 0, 0], ["I", "4e", 0, 0, 0.2785], ["Cl", "8h", 0.2142, 0.2142, 0]], "relaxed_in": "r²SCAN+rVV10", "starting_structure": "a calculated one from the Alexandria database"}, "ground_state": {"method": "r²SCAN+rVV10", "program": "dft", "energy_above_hull_meV_per_atom": 15, "band_gap_eV": 1.91, "band_gap_with_spin_orbit_eV": 1.48, "magnetic_order": "antiferromagnetic"}, "notes_on_the_results": {"notes": ["HSE06 with spin–orbit coupling isn't set up here for magnets. The change that the coupling makes in r²SCAN+rVV10 would leave a gap of 2.38 eV, but what it does to this partly filled shell there needn't hold in HSE06."]}, "run_times": {"this_property": ["HSE06 single point with band energies (18 atoms, 3×3×3 k-mesh, bands at 5 k-points, spin-polarised): 2.0 min on 16 vCPUs (Intel Xeon)."]}}